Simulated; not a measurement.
{"formula": "Rb2Au2ZrSe4", "space_group": "C222", "property": "electric field gradients and quadrupole couplings", "method": {"name": "r²SCAN+rVV10", "program": "dft", "known_error": "These runs use's own PAW data, which differ from the ground state's."}, "notes": ["The gradients are for atoms at rest. Vzz is the tensor's principal value of largest size. A coupling is the size of eQVzz/h, for the isotope's tabulated quadrupole moment Q (Stone, IAEA, INDC(NDS)-0833, 2021). A site's number counts its element's sites in the structure's order.", "Spin–orbit coupling is left out, which can move the gradients at and beside Au. In our tests it moved some heavy elements' by next to nothing, and Bi's in Bi₂Se₃ by over half.", "The remaining notes are on the crystal's structure and ground state.", "The gap in r²SCAN+rVV10 is typically 20 to 30% too narrow, by our tests."], "structure": {"cell": {"a": 6.111, "b": 13.779, "c": 6.105}, "sites": [["Rb", "4k", 0.25, 0.25, 0.2643], ["Au", "2a", 0, 0, 0], ["Au", "2c", 0.5, 0, 0.5], ["Zr", "2b", 0, 0.5, 0], ["Se", "8l", 0.2394, 0.3895, 0.7617]], "relaxed_in": "r²SCAN+rVV10", "starting_structure": "a calculated one from the Open Quantum Materials Database"}, "values": {"sites": {"Rb": {"Vzz_1e21_V_per_m2": -1.46, "asymmetry": 0.41, "isotope": "87Rb", "quadrupole_coupling_size_MHz": 4.72, "highest_NQR_line_MHz": 2.43}, "Au1": {"Vzz_1e21_V_per_m2": -8.52, "asymmetry": 0.39, "Vzz_axis": "along a", "isotope": "197Au", "quadrupole_coupling_size_MHz": 113, "highest_NQR_line_MHz": 57.8}, "Au2": {"Vzz_1e21_V_per_m2": -8.63, "asymmetry": 0.41, "Vzz_axis": "along c", "isotope": "197Au", "quadrupole_coupling_size_MHz": 114, "highest_NQR_line_MHz": 58.7}, "Zr": {"Vzz_1e21_V_per_m2": 1.37, "asymmetry": 0.02, "isotope": "91Zr", "quadrupole_coupling_size_MHz": 5.82, "highest_NQR_line_MHz": 1.74}, "Se": {"Vzz_1e21_V_per_m2": 17.1, "asymmetry": 0.79}}}, "ground_state": {"method": "r²SCAN+rVV10", "program": "dft", "energy_above_hull_meV_per_atom": 46, "magnetic_order": "none"}, "notes_on_the_results": {"notes": ["By Löwdin's projections in the DFT code, Au1's d orbitals hold 9.74 electrons, and dxy + dx²−y² − (dxz + dyz)/2 − dz² is +0.04, with z along the axis of Vzz; Au2's d orbitals hold 9.75 electrons, and dxy + dx²−y² − (dxz + dyz)/2 − dz² is +0.04, with z along the axis of Vzz. These counts move charge from anions to cations, so they compare only between sites with like neighbours, and to about 0.03 electron. A positive imbalance makes Vzz more positive, but uneven p orbitals, which aren't counted, often outweigh it.", "The gradient at Au1 and Au2 is less sure than the known error says. Those of linear gold(I) were 11 to 38% too small, and those of square-planar gold(III) up to 1.9 mm/s off, most of all where the measured one is near zero."]}, "run_times": {"this_property": ["r²SCAN+rVV10 single point with electric field gradients (9 atoms, 144 k-points): 38 s on 4 vCPUs (Intel Xeon).", "r²SCAN+rVV10 single point (9 atoms, 144 k-points): 78 s on 4 vCPUs (Intel Xeon).", "Together these used 7.7 vCPU-minutes."]}}